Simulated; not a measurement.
{"formula": "H5IO6", "space_group": "P2_1/c", "property": "refractive index and optical absorption", "method": {"name": "r²SCAN+rVV10 by independent particles, moved to HSE06's gap, without excitons, local fields, phonons or spin–orbit coupling", "program": "dft", "known_error": "In our tests on three crystals of molecules or rare-gas atoms the refractive index was 6 to 9% too high, partly because their relaxed cells are denser than the measured ones."}, "notes": ["If p, d or f levels of I form a band edge, spin–orbit coupling mixes them, which can brighten a weak or forbidden transition, though not one that parity forbids, and can shrink the spread between polarisations.", "The onsets rest on HSE06's gap, which is too narrow in such crystals, and leave out excitons, which lower a real edge and so take back much of that error, or reverse it. In our two tests, that gap lay 0.3 and 0.4 eV above the measured edge of absorption.", "The remaining notes are on the crystal's structure and ground state.", "In a crystal of molecules, the gap in r²SCAN+rVV10 was typically 35 to 45% narrower than by G₀W₀ in our tests."], "values": {"refractive_index_at_long_wavelengths": 1.7, "electronic_permittivity": 2.9, "refractive_index_at_589_nm": 1.72, "refractive_index_at_589_nm_by_polarisation": {"at 18° from c": 1.67, "along b": 1.73, "at 48° from a": 1.77}, "birefringence_at_long_wavelengths": 0.092, "birefringence_at_589_nm": 0.094, "abbe_number": 49, "onset_of_direct_absorption_at_1_per_μm_eV": 5.19, "onset_above_band_gap_eV": 0.51, "onset_of_direct_absorption_at_10_per_μm_eV": 5.65, "direct_absorption_at_589_nm_per_μm": 0, "efficiency_of_an_ideal_solar_cell_0.5_μm_thick_by_direct_absorption_percent": 0.0}, "structure": {"cell": {"a": 4.888, "b": 18.227, "c": 5.556, "beta": 120.21}, "sites": [["H", "4e", 0.0106, 0.2401, 0.2315], ["H", "4e", 0.1459, 0.0583, 0.1446], ["H", "4e", 0.3428, 0.4998, 0.157], ["H", "4e", 0.3987, 0.1338, 0.8755], ["H", "4e", 0.4546, 0.6907, 0.0174], ["I", "4e", 0.139, 0.6211, 0.1661], ["O", "4e", 0.0824, 0.5655, 0.4257], ["O", "4e", 0.1356, 0.1977, 0.345], ["O", "4e", 0.1945, 0.0804, 0.6337], ["O", "4e", 0.2248, 0.6808, 0.9283], ["O", "4e", 0.4372, 0.5504, 0.1877], ["O", "4e", 0.4776, 0.6698, 0.4663]], "relaxed_in": "r²SCAN+rVV10", "starting_structure": "a measured one from the Crystallography Open Database"}, "ground_state": {"method": "r²SCAN+rVV10", "program": "dft", "energy_above_hull_meV_per_atom": 35, "magnetic_order": "none"}, "notes_on_the_results": {"notes": ["Every transition is moved up by 1.32 eV, which makes the least direct gap 4.75 eV, as in HSE06. The band gap in HSE06 is 4.68 eV, and without phonons nothing is absorbed between the two.", "The transition across r²SCAN+rVV10's least direct gap, at Γ, is weak: its Kane energy 2|p|²/m is 0.05 eV, as a mean over polarisations. That is summed over the 2 transitions within about 0.03 eV of the lowest. The first transition at that point whose mean Kane energy is 1 eV or more lies 0.64 eV higher.", "Direct absorption that is under 1 per μm, but can still matter in a thick piece, begins at the least direct gap of 4.75 eV.", "Some polarisation reaches 1 per μm at 5.09 eV, and at 5.34 eV all of them do, a spread of 0.24 eV. The first polarisation lies along b and the last at 15° from a, 90° apart.", "Up to 12 eV, the mean ε₂, smoothed by 0.1 eV, has peaks of 1.5 at 6.4 eV, 3.1 at 10.5 eV and 4.2 at 11.5 eV."]}, "run_times": {"this_property": ["HSE06 single point with band energies (48 atoms, 15 k-points, bands at 9 k-points): 45 s on 16 vCPUs (AMD EPYC).", "r²SCAN+rVV10 single point with independent-particle optics (48 atoms, 40 k-points, 20-point k-mesh for the optics, 225 bands, k·p interpolation between the k-points): 39 s on 16 vCPUs (Intel Xeon).", "r²SCAN+rVV10 single point with independent-particle optics (48 atoms, 40 k-points, 1 k-point for the optics, 66 empty bands): 32 s on 16 vCPUs (Intel Xeon).", "Together these used 31 vCPU-minutes."]}}